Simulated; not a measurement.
{"formula": "C22H16N2O8", "space_group": "P-1", "property": "spin–orbit splittings at the band edges", "method": {"name": "r²SCAN with spin–orbit coupling", "program": "dft", "known_error": "In our tests on 11 semiconductors with no atom heavier than tellurium, r²SCAN's split-off energies were typically 5% under the measured ones (in Carrier and Wei, arXiv:cond-mat/0403409), while its gaps are usually too narrow, and its spin splittings have had only one test against measurement (Sakano et al., arXiv:1205.3005)."}, "notes": ["The bands, and so the gap, were made self-consistent with spin–orbit coupling, with no atom moved.", "The crystal has an inversion, which with time reversal keeps every level twofold, so no band's spins are split.", "Coordinates of k are in the reciprocal axes of the conventional cell.", "The remaining notes are on the crystal's structure and ground state.", "In a crystal of molecules, the gap in r²SCAN+rVV10 was typically 35 to 45% narrower than by G₀W₀ in our tests."], "values": {"r²SCAN_gap_without_the_coupling_eV": 2.41, "r²SCAN_gap_with_the_coupling_eV": 2.41, "valence_top_at": "near k = (0.19, 0.5, −0.38)", "conduction_bottom_at": "zone-boundary point k = (0.5, −0.5, 0)", "valence_spin_splitting_meV": 0, "valence_spin_splitting_coefficient_α_eV_Å": 0, "conduction_spin_splitting_meV": 0, "conduction_spin_splitting_coefficient_α_eV_Å": 0}, "structure": {"cell": {"a": 3.702, "b": 11.035, "c": 11.984, "alpha": 113.19, "beta": 97.03, "gamma": 88.91}, "sites": [["C", "2i", 0.011, 0.0271, 0.0614], ["C", "2i", 0.0812, 0.5673, 0.426], ["C", "2i", 0.0984, 0.9682, 0.7392], ["C", "2i", 0.1128, 0.5553, 0.6284], ["C", "2i", 0.116, 0.0385, 0.8663], ["C", "2i", 0.1858, 0.6169, 0.5517], ["C", "2i", 0.2047, 0.6513, 0.3629], ["C", "2i", 0.2306, 0.0257, 0.6688], ["C", "2i", 0.2596, 0.1685, 0.9167], ["C", "2i", 0.266, 0.6327, 0.7611], ["C", "2i", 0.384, 0.2214, 0.8415], ["H", "2i", 0.0134, 0.1318, 0.3032], ["H", "2i", 0.0153, 0.5109, 0.809], ["H", "2i", 0.1303, 0.1251, 0.1131], ["H", "2i", 0.2363, 0.9734, 0.5713], ["H", "2i", 0.2824, 0.2278, 0.014], ["H", "2i", 0.3426, 0.7087, 0.5922], ["H", "2i", 0.4818, 0.1897, 0.6641], ["H", "2i", 0.4976, 0.6802, 0.1266], ["O", "2i", 0.1777, 0.606, 0.2473], ["O", "2i", 0.181, 0.5982, 0.8469], ["O", "2i", 0.3425, 0.7639, 0.4289], ["O", "2i", 0.4678, 0.7289, 0.7856], ["N", "2i", 0.3695, 0.1496, 0.7207]], "relaxed_in": "r²SCAN+rVV10", "starting_structure": "a measured one from the Crystallography Open Database"}, "ground_state": {"method": "r²SCAN+rVV10", "program": "dft", "energy_above_hull_meV_per_atom": 208, "magnetic_order": "none"}, "notes_on_the_results": {"notes": ["Without the coupling, neither edge is a threefold level that lies clear of the other bands, so no split-off energy is given.", "The remaining notes are on the crystal's structure and ground state.", "Its volume ends 6% smaller than in the measured structure from which it began. The calculation leaves out thermal and zero-point expansion."]}, "run_times": {"this_property": ["r²SCAN single point, 2 runs (48 atoms): 12 s (24 k-points) and 17 s (90 k-points) on 16 vCPUs.", "r²SCAN single point with band energies, 2 runs (48 atoms, 24 k-points): 13 s (bands at 45 k-points) and 16 s (bands at 106 k-points) on 16 vCPUs.", "r²SCAN+SOC single point with band energies (48 atoms, 24 k-points, with a search for the band edges over many further k-points): 21 s on 16 vCPUs (AMD EPYC).", "Together these used 21 vCPU-minutes."]}}